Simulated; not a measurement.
{"step": "Ru(Me-amd)2(CO)2* → Ru(Me-amd)2(CO)* + CO*", "covered_by": "Si*, 10 in the cell, or 5.9 a nm²", "abbreviations": {"Me-amd": "N,N'-dimethylacetamidinate, C4H9N2"}, "face": "Ru(10-15)", "about": "Part of a network of reactions for the thermal atomic layer deposition of Ru on itself. The slab was cut from the crystal at rev-vdW-DF2's lattice (a = 2.711, c = 4.276 Å), and is 7.2 Å thick, with its lowest 50% of atoms held. It has narrow (0001) terraces, between steps of both close-packed sorts. In rev-vdW-DF2's tests of this slab with Cl, CO and an adatom, a finer k-mesh than the energies' moved an energy of adsorption by up to 0.01 eV (0.6%), a wider cell (where the site was the same) by 0.01 eV (0.6%), and more held layers by 0.13 eV (7.0%), where the percentages are of those energies' mean size.", "method": "Plane-wave PAW DFT in our DFT code. rev-vdW-DF2 made the structures and vibrations, from starts that learned potentials proposed, and r²SCAN+rVV10, optB88-vdW and RPBE are single points on those structures. optB88-vdW is close kin to rev-vdW-DF2, so their agreement shows little. RPBE has no dispersion, so it binds large fragments too weakly, to the slab and to each other. A star marks what is adsorbed. Energies are electronic, with no zero-point energy unless they say so. PET-MAD ran with D3 dispersion. The slab is Ru100, with its lowest 50 atoms held, in a cell of 1.69 nm² by 27.5 Å, with a dipole correction. Its k-mesh is 2×2 shifted for structures and 2×2 shifted for energies, which are extrapolated from a Gaussian smearing of 0.2 eV. Each energy had a search for lower electronic states. rev-vdW-DF2's also tested for a magnet, and the other methods have spin only where it found one. In a bond or a structure the slab's atoms are marked (s) and the layer's (l), and z is from the slab's highest atom under the layer alone. Atoms count as bonded within 1.22 times the sum of their covalent radii plus 0.1 Å, and hollows of different stacking aren't told apart. Wavenumbers are with the slab held still, so by the reduced mass the stretch of a bond to one of its atoms is too low, by up to about half where that atom is much the lighter. The layer is held still too, so the stretch of a heavy atom's bond to one of its light atoms can be several times too low. The layer serves as the surface. Its atoms stay near their places in the lowest arrangement found in which all touch the slab, and none of the slab's moves by over about 1.8 Å. Each energy is taken against that layer alone. Whatever the equation names is added to the whole layer. Whether such a layer would form, or last at a process's temperature, isn't tested here. Each reactant and product is at its lowest found, in a cell of its own with the whole layer.", "the_layer_alone_in_rev-vdW-DF2": {"copies_by_their_bonds": {"Si to 5 Ru": 10}, "contacts_of_bonding_length_between_copies": {"Si–Si": 10}}, "search": "The learned potential PET-MAD began 18 scans and 40 guesses with the bonds half made, and refined the lowest. Another search began from a low pose of Ru(Me-amd)2(CO)2* that DFT had relaxed. DFT tried only the lowest few paths, and a lower one may exist. Moves between sites are taken to be faster than the step.", "known_errors": ["Against 15 barriers of small molecules on Ru, Rh, Ir and NiAl, derived from measurements (three are those of functionals that match molecular beams, one of them RPBE), the mean absolute error was 0.41 eV (46% of the mean size) in rev-vdW-DF2, 0.50 (55%) in r²SCAN+rVV10, 0.35 (39%) in optB88-vdW and 0.16 (18%) in RPBE. On average rev-vdW-DF2 put the 7 from the gas 0.56 eV (77%) too low, the 5 splittings on the surface 0.29 eV (31%) too low and the 3 recombinations 0.28 eV (22%) too high. In rev-vdW-DF2, 29 differences between them of over 0.2 eV (0.87 on average) were 58% off, and 86% had the right sign. So rev-vdW-DF2 missed our pass mark (0.2 eV and 25%, with differences under 50% off and 85% right in sign). RPBE met it. Trends between faces are barely tested. No measured case had a halogen, a precursor or a large ligand, or was on Mo or a silicide.", "In all 26 whole reactions that were checked against tabulated enthalpies (of metal halides, carbonyls and RuO₄), all four methods put the way from the gaseous precursor to the film too far uphill, by a mean 1.6 to 1.9 eV a molecule (47% to 57% of the mean size). Their spread doesn't show this error, and how it's shared among the steps is unknown.", "That check is of clean faces. Among spectators only two values were checked, water's binding among O on Ru and CO's barrier to burning among O on Rh (with 0.44 of a layer, against the measured 0.5), and the mean absolute error was 0.18 eV (20% of the mean size) in rev-vdW-DF2, 0.33 (37%) in r²SCAN+rVV10, 0.18 (21%) in optB88-vdW and 0.27 (30%) in RPBE. These are too few for a pass.", "A lower arrangement may exist. A fragment that is no step's reactant has seldom had such a start.", "Of 161 random states and tops on covered faces, a search twice as long from another seed found one lower by over 0.1 eV for 29 (18%), by 1.12 eV at most, and only a higher one for 25. It found one for 1 of the 2 that had none.", "In 14 random cases with no spin in the narrower cells, VASP's r²SCAN+rVV10 gave the saddles' heights over their two ends within 0.008 eV of this program's on average (1.0% of their mean size), and 0.04 eV at worst."], "outcome": "The top is a saddle that was converged on DFT's forces, with a negative curvature along its mode. DFT relaxations from its two sides gave the structures before and after it. Those could stop at 0.05 eV/Å, so either may be a shelf and no true minimum. The Ru–C distance is already 2.79 Å in the minimum before this saddle, which is past what counts as a bond. DFT also followed that first stretch, and its top lies 0.03 eV lower in rev-vdW-DF2, though that is no converged saddle.", "top_above_the_reactants_eV": {"covered": {"rev-vdW-DF2": 0.12, "r²SCAN+rVV10": 0.14, "optB88-vdW": 0.16, "RPBE": 0.18, "range": "0.06 eV, 40% of their mean size (0.04 eV without RPBE)"}, "clean": {"rev-vdW-DF2": 0.45, "r²SCAN+rVV10": 0.54, "optB88-vdW": 0.48, "RPBE": 0.49}}, "top_above_the_free_molecule_eV": {"covered": {"rev-vdW-DF2": -3.88, "r²SCAN+rVV10": -4.41, "optB88-vdW": -3.87, "RPBE": -0.74, "range": "3.67 eV, 114% of their mean size (0.54 eV without RPBE)", "signs": "agree"}, "clean": {"rev-vdW-DF2": -5.22, "r²SCAN+rVV10": -5.89, "optB88-vdW": -5.06, "RPBE": -1.39}}, "rise_of_the_top_from_the_clean_face_eV": {"rev-vdW-DF2": 1.34, "r²SCAN+rVV10": 1.48, "optB88-vdW": 1.19, "RPBE": 0.65, "range": "0.83 eV, 71% of their mean size (0.29 eV without RPBE)", "signs": "agree"}, "rates": {"about": "By transition-state theory, at kT/h over the highest in free energy of the top and the two sides, with no tunnelling, diffusion or count of equivalent paths. Where two fragments meet, a constant is per site, and is to be multiplied by both coverages. The adsorbate's atoms vibrate harmonically on a rigid slab, with imaginary modes and those under 50 cm⁻¹ raised to that, which understates the entropy of what is loosely bound. They leave out the layer's own vibrations and the entropy of its arrangements. The products apart have no energy here, so no rise to them is counted.", "°C": [200, 300, 400], "forward": {"rev-vdW-DF2_zero_point_change_to_the_top_eV": -0.03, "rev-vdW-DF2_prefactor_over_the_top_at_300_°C_per_s": "3.7e+12", "log10_rate_constant_per_s": {"rev-vdW-DF2": [11.5, 11.7, 11.9], "r²SCAN+rVV10": [11.3, 11.5, 11.7], "optB88-vdW": [11.1, 11.4, 11.6], "RPBE": [10.9, 11.2, 11.4], "range": [0.6, 0.5, 0.5], "range_without_RPBE": [0.4, 0.3, 0.3]}}, "from_the_gas": {"about": "Of an ideal gas that is trapped at every collision, and then either leaves or takes this step, on 15 sites a nm².", "collisions_per_site_and_s_at_10_Pa": [4500.0, 4100.0, 3700.0], "log10_chance_per_collision": {"rev-vdW-DF2": [0.0, 0.0, 0.0], "r²SCAN+rVV10": [0.0, 0.0, 0.0], "optB88-vdW": [0.0, 0.0, 0.0], "RPBE": [-3.5, -4.7, -5.6], "range": [3.5, 4.7, 5.6], "range_without_RPBE": [0.0, 0.0, 0.0]}}}, "in_rev-vdW-DF2": {"apart": {"Ru(Me-amd)2(CO)2*": "Ru to 1 Ru and 1 Si; N to 1 Ru; N to 1 Si (×2); C to 1 Ru"}, "along_the_path": {"before": {"eV_against_the_top_on_the_structures_mesh": -0.03, "parting_Ru1–C32_Å": 2.79, "bonded": "Ru to 1 Ru and 1 Si; N to 1 Ru; N to 1 Si (×2); C to 1 Ru"}, "top": {"eV_against_the_top_on_the_structures_mesh": 0.0, "parting_Ru1–C32_Å": 3.15, "bonded": "Ru to 1 Ru and 1 Si; N to 1 Ru; N to 1 Si (×2); C to 2 Ru"}, "after": {"eV_against_the_top_on_the_structures_mesh": -0.09, "parting_Ru1–C32_Å": 3.54, "bonded": "Ru to 2 Ru and 1 Si; N to 1 Ru; N to 1 Si (×2); C to 3 Ru"}}, "at_the_top": {"bonds_to_the_slab_Å": {"Ru1–Si(l)": [2.39], "Ru1–Ru(s)": [2.91], "N6–Ru(s)": [2.13], "N12–Si(l)": [1.79], "N21–Si(l)": [1.9], "C32–Ru(s)": [1.91, 2.49]}, "own_bonds_Å": {"Ru1–N6": 2.13, "C2–N6": 1.48, "Ru1–C7": 2.27, "N6–C7": 1.4, "C7–C8": 1.51, "C7–N12": 1.4, "N12–C13": 1.46, "Ru1–N21": 2.24, "C17–N21": 1.48, "N21–C22": 1.43, "C22–C23": 1.49, "Ru1–N27": 2.2, "C22–N27": 1.29, "N27–C28": 1.45, "C32–O33": 1.18, "Ru1–C34": 1.91, "C34–O35": 1.16}, "bader_charge_e": -1.4, "bader_charges_e": {"Ru1": 0.64, "C2": 0.31, "N6": -1.0, "C7": 0.7, "C8": 0.04, "N12": -1.39, "C13": 0.33, "C17": 0.29, "N21": -1.28, "C22": 0.96, "C23": 0.0, "N27": -1.13, "C28": 0.34, "C32": 0.74, "O33": -1.13, "C34": 0.85, "O35": -1.14}, "work_function_eV": {"the_layer_alone": 4.97, "with_it": 4.01}, "wavenumbers_cm-1": "54i 47 55 63 69 76 89 97 104 108 122 140 151 172 182 187 190 203 212 224 233 249 251 258 266 283 291 300 312 348 374 381 386 414 418 436 441 461 488 507 537 552 563 607 629 773 776 922 930 989 1003 1011 1018 1080 1085 1087 1094 1098 1106 1109 1111 1134 1152 1235 1259 1289 1347 1357 1377 1391 1395 1405 1405 1411 1414 1418 1422 1426 1428 1436 1440 1444 1456 1463 1652 1819 1913 2903 2911 2922 2924 2926 2927 2975 2988 2992 2992 3006 3008 3017 3024 3025 3032 3038 3090", "structure_Å": "Ru1 0.00 0.00 2.54; C2 1.35 2.80 2.78; H3 1.19 3.89 2.69; H4 2.23 2.53 2.18; H5 1.54 2.53 3.82; N6 0.18 2.10 2.22; C7 -0.98 2.00 3.00; C8 -0.94 2.39 4.46; H9 -1.73 1.87 5.02; H10 0.01 2.14 4.93; H11 -1.11 3.48 4.56; N12 -2.22 2.19 2.38; C13 -3.42 2.47 3.17; H14 -4.29 2.40 2.50; H15 -3.56 1.74 3.98; H16 -3.40 3.48 3.61; C17 1.08 -2.96 3.31; H18 2.09 -2.69 2.96; H19 0.96 -4.05 3.20; H20 0.98 -2.67 4.36; N21 0.08 -2.24 2.49; C22 -1.24 -2.36 3.01; C23 -1.86 -3.70 3.24; H24 -2.94 -3.69 3.06; H25 -1.69 -4.04 4.28; H26 -1.41 -4.45 2.56; N27 -1.72 -1.19 3.23; C28 -3.09 -0.94 3.64; H29 -3.09 -0.33 4.55; H30 -3.65 -1.87 3.83; H31 -3.59 -0.38 2.83; C32 2.94 -0.35 1.45; O33 3.57 -0.37 2.44; C34 1.15 -0.01 4.06; O35 1.79 -0.08 5.03; Ru(s) 1.58 -0.27 0.11; Si(l) -1.17 -0.17 0.46; Ru(s) 0.14 2.10 0.09; Si(l) -2.30 2.30 0.59; Si(l) 0.28 -2.43 0.60; Ru(s) 4.14 -0.40 -0.73"}}, "notes": ["Ru(Me-amd)2(CO)2* is bound differently on the clean face (Ru to 2 Ru; N to 1 Ru (×3); C to 1 Ru (×3); N to 2 Ru; O to 1 Ru), so the two faces' values are of unlike states.", "The two faces' tops are bound in unlike ways, so their difference includes a change of path."], "doubts": ["Some of these results are doubtful; see the notes after them."], "notes_on_the_results": {"doubts": ["In rev-vdW-DF2 1 of 6 starts of Ru(Me-amd)2(CO)2* didn't stay as they were. The lowest of those became Ru(Me-amd)2(CO)* + CO*, 0.53 eV above the given state, which may be short-lived.", "In rev-vdW-DF2 1 of 4 starts of Ru(Me-amd)2(CO)2* on the clean face didn't stay as they were. The lowest of those became Ru(Me-amd)(CO)2* + Me-amd*, 0.19 eV below the given state, which may be short-lived."]}, "run_times": ["a search for a fragment's layers with the learned potential PET-MAD (140 atoms): 3,524 s on 16 vCPUs (Intel Xeon).", "anneals by molecular dynamics, and relaxations with a learned potential, and not DFT (110 atoms): 104 s on one shared H100.", "relaxations with a learned potential, and not DFT (110 atoms): 2 s on one shared H100.", "rev-vdW-DF2 relaxation of a slab in our DFT code, 2 runs (110 atoms): 176 to 460 s each on 16 vCPUs (Intel Xeon).", "rev-vdW-DF2 single point on a slab in our DFT code, with a search for lower electronic states, 4 runs (110 to 145 atoms): 123 to 1,490 s each on 16 vCPUs (Intel Xeon).", "a search for a fragment's poses with the learned potential PET-MAD (145 atoms): 3,088 s on 16 vCPUs (AMD EPYC).", "a search for a step's saddles with the learned potential PET-MAD, 2 runs (145 atoms): 1,748 to 2,974 s each on 16 vCPUs (AMD EPYC, Intel Xeon).", "rev-vdW-DF2 search for a saddle and its ends in our DFT code, with the learned potential PET-MAD choosing the steps, 3 runs (145 atoms): 1,248 to 6,515 s each on 16 vCPUs (AMD EPYC, AMD EPYC 9755, Intel Xeon).", "r²SCAN+rVV10 single point on a slab in our DFT code, with a search for lower electronic states, 2 runs (110 to 145 atoms): 352 to 660 s each on 16 vCPUs (AMD EPYC).", "optB88-vdW single point on a slab in our DFT code, with a search for lower electronic states, 2 runs (110 to 145 atoms): 72 to 169 s each on 16 vCPUs (AMD EPYC, Intel Xeon).", "RPBE single point on a slab in our DFT code, with a search for lower electronic states, 2 runs (110 to 145 atoms): 66 to 169 s each on 16 vCPUs (AMD EPYC, Intel Xeon).", "rev-vdW-DF2 force constants of an adsorbate by finite differences in our DFT code, 6 runs (145 atoms): 1,591 to 2,119 s each on 16 vCPUs (AMD EPYC)."]}